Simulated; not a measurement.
{"formula": "SrMn3(P2O7)2", "space_group": "P2_1/c", "property": "magnetic ground state among collinear orders", "method": {"name": "r²SCAN+U (U = 1.7 eV on Mn)", "program": "dft", "known_error": "On oxides and halides with a U in our tests, it told rightly whether a magnet has a net moment or is an antiferromagnet in 158 of 184, missed measured ordered moments by 0.3 μB on average, and gave an order to 10 of 11 that really have none. Its competing phases and elements may have used one too. Put on one zero, their energies agreed within 0.13 meV per atom in nine of ten, but about one magnetic run in fifty ended in another state."}, "notes": ["The moments are spins alone, and a site's is that within a sphere whose radius is about 0.4 of its atom's shortest bond.", "A label such as Mn1 counts that element's sites, in the structure's order.", "In our tests on oxides of divalent Mn or Ni, the gap in r²SCAN with a U was mostly too narrow, by up to 1.8 eV."], "caution": "Some of these results are doubtful; see the notes after them.", "structure": {"cell": {"a": 7.69, "b": 7.819, "c": 9.662, "beta": 111.68}, "sites": [["Sr", "2a", 0, 0, 0], ["Mn", "2b", 0.5, 0, 0], ["Mn", "4e", 0.3078, 0.1201, 0.4668], ["P", "4e", 0.106, 0.061, 0.7044], ["P", "4e", 0.3803, 0.7044, 0.1925], ["O", "4e", 0.0889, 0.5212, 0.8], ["O", "4e", 0.1213, 0.1833, 0.5884], ["O", "4e", 0.1819, 0.6227, 0.1776], ["O", "4e", 0.2298, 0.117, 0.864], ["O", "4e", 0.3309, 0.8735, 0.1113], ["O", "4e", 0.4666, 0.5815, 0.1132], ["O", "4e", 0.4907, 0.7143, 0.359]], "relaxed_in": "r²SCAN+U (U = 1.7 eV on Mn)", "starting_structure": "a measured one from the Crystallography Open Database"}, "values": {"magnetic_order": "ferrimagnetic", "kind_of_order_is_decided_in_this_method": false, "net_moment_μB_per_formula_unit": 5.0, "magnetisation_T": 0.22, "site_moments_μB": {"Mn1": -4.26, "Mn2": 4.28, "O6": 0.04}, "list_of_orders": [{"order": "the ground state's order (spins opposed in all of the Mn1–Mn2 pairs at 3.28 Å, all at 4.90 Å and none of the Mn2–Mn2 pairs at 5.35 Å)", "energy_meV_per_magnetic_atom": -3.2}, {"order": "spins opposed in all of the Mn1–Mn2 pairs at 3.28 Å, all at 4.90 Å and all of the Mn2–Mn2 pairs at 5.35 Å", "energy_meV_per_magnetic_atom": -3.1}, {"order": "spins opposed in all of the Mn1–Mn2 pairs at 3.28 Å, none at 4.90 Å and all of the Mn2–Mn2 pairs at 5.35 Å", "energy_meV_per_magnetic_atom": -2.9}, {"order": "parallel spins", "energy_meV_per_magnetic_atom": 0}]}, "ground_state": {"method": "r²SCAN+U", "program": "dft", "energy_above_hull_meV_per_atom": 0}, "notes_on_the_results": {"notes": ["By their coarse meshes of k-points, the list's energies can be several meV off.", "The magnetic order is undecided, since the lowest states are too close to rank with confidence. One of them has opposed spins and no net moment, and the values are for another. Spins are opposed in all of the Mn1–Mn2 pairs at 3.28 Å and in none of the Mn2–Mn2 pairs at 3.36 Å.", "This is the lowest state found from 18 collinear starts. The list's distances and energies, per Mn, are from rougher runs with fewer k-points, on the structure relaxed from parallel spins. With the full k-points, and relaxed only where that promised a gain, this state lies 3.2 meV per Mn below parallel spins. Relaxing this order promised next to no gain, so its structure is the one to which the parallel start relaxed. The gap depends on the order: in r²SCAN+U and on the same k-points, another state, with opposed spins and no net moment, has a gap that is 0.10 eV wider. The list leaves out further states, from −2.6 up."]}}